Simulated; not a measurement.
{"formula": "Cd8Te7Se", "space_group": "F-43m", "property": "point defect", "of": {"defect": "Se vacancy"}, "method": {"name": "r²SCAN+rVV10 supercell at one k-point, searched from several starting structures in PBEsol, corrected for its size, and set against HSE06's band edges, with the energies of the states that are stable or nearly so from a larger supercell of 128 atoms", "program": "VASP 6.6.1, with our DFT code for the band edges and the permittivity, and pydefect 0.10.1 for the correction", "known_error": "Seven anion vacancies' levels were 0.6 eV from measured ones on average; formation energies were 0.5 eV off for Schottky and Frenkel pairs, nearly all in halides, and a like calculation of neutral oxygen vacancies was 0.8 eV off; those tests had no larger supercell."}, "notes": ["Charges from +2 to 0 were calculated, in a supercell of 64 atoms whose images lie 12.9 Å apart. There, at one mean-value k-point, away from Γ, VASP relaxed seven defect structures with PBEsol, and then, with r²SCAN+rVV10, the best at each charge that the defect held. A relaxation stops, often at its first step in the second functional, once it is predicted to gain under 4 meV more in the first or 8 meV in the second, and that gain is counted. One that runs out of steps may have up to 50 meV left. The size correction (after Kumagai and Oba) uses a static permittivity of 10.5.", "The remaining notes are on the crystal's structure and ground state.", "Without spin–orbit coupling, a narrow gap in r²SCAN+rVV10 of a compound of Sb, Te, Hg or Tl can be too wide as well as too narrow.", "With spin–orbit coupling a gap in r²SCAN+rVV10 is usually too narrow, so it needn't be nearer the real one than the gap without."], "caution": "Some of these results are doubtful; see the notes after them.", "values": {"host_band_gap_eV": 1.4, "stable_charges": [2, 0], "further_charges_may_be_stable": true, "transition_levels": [{"charges": "+2/0", "above_valence_band_eV": 0.83, "below_conduction_band_eV": 0.56}], "formation_energy_with_fermi_level_at_valence_band_top_eV": {"+2": 0.04, "0": 1.71}, "formation_energy_with_fermi_level_in_mid_gap_eV": 1.44, "growth_for_these_energies": {"favours_the_defect": "most", "chemical_potentials_from_elements_at_0_K_eV": {"Se": -1.45}, "in_equilibrium_with": ["the phases into which the crystal would decompose, in its place", "elemental Cd", "solid CdTe from the Materials Project"]}, "opposite_growth": {"chemical_potentials_from_elements_at_0_K_eV": {"Se": -0.42}, "in_equilibrium_with": ["the phases into which the crystal would decompose, in its place", "elemental Te", "solid CdSe from the Materials Project"], "adds_to_formation_energy_eV": 1.03}}, "structure": {"cell": {"a": 12.931}, "sites": [["Cd", "16e", 0.1254, 0.1254, 0.1254], ["Cd", "16e", 0.6201, 0.6201, 0.6201], ["Te", "4a", 0, 0, 0], ["Te", "24g", 0.5011, 0.25, 0.25], ["Se", "4b", 0.5, 0.5, 0.5]], "relaxed_in": "r²SCAN+rVV10", "starting_structure": "an ordered model of a disordered alloy, made by putting other elements into a structure from the Materials Project or the Crystallography Open Database and relaxing it with the learned potential PET-OMat"}, "ground_state": {"method": "r²SCAN+rVV10", "program": "our DFT code", "energy_above_hull_meV_per_atom": 7, "magnetic_order": "none"}, "notes_on_the_results": {"notes": ["Aligned by the mean electrostatic potential, HSE06's valence-band top lies 0.22 eV below r²SCAN+rVV10's, and its conduction-band bottom 0.21 eV above r²SCAN+rVV10's, whose gap is 0.97 eV with the supercell's settings. These values leave out spin–orbit coupling, which narrows the ground state's gap by 0.25 eV. Unless it is said below, a deep level stays put while those edges move, so its depth changes by that edge's shift.", "With r²SCAN+rVV10, VASP also relaxed the states that are stable or nearly so in a larger supercell, of 128 atoms whose images lie 18.3 Å apart, and corrected them likewise. That changed their energies by −0.06 eV at +2 and +0.03 eV at 0. The results include those changes, while the structures and any other state's energy are the first cell's. Counting from the valence-band top, the first cell alone gave (+2/0) at 0.78 eV.", "The level (+2/0) takes more than one electron at once (negative U), and there the charge +1 lies 0.51 eV higher by a hydrogen-like estimate.", "At a charge of +2, its 4 nearest Cd (at first 2.69 Å away) move about 0.9 Å outwards. At a charge of 0, its 4 nearest Cd (at first 2.69 Å away) move by up to 0.8 Å outwards and 0.7 Å inwards.", "These energies put the crystal 7 meV per atom above its competing phases of other formulas, which is within the functional's error, so it is taken as level with them, which narrows the chemical potentials' range or fixes them.", "No run was made at a negative charge, since the search stops where PBEsol shows no level of the defect's own for more electrons, so such a state isn't ruled out.", "The remaining notes are on the crystal's structure and ground state.", "The ground state's band edges weren't searched for again with spin–orbit coupling, so its gap with that may be too wide."]}, "run_times": {"this_property": ["Our DFT code, r²SCAN single point, 2 runs (16 atoms): 13 s (16 k-points) and 24 s (4×4×4 k-mesh) on 4 vCPUs (AMD EPYC).", "Our DFT code, r²SCAN single point with band energies, 3 runs (16 atoms): from 15 s (16 k-points, bands at 2 k-points) to 37 s (16 k-points, bands at 22 k-points) on 4 vCPUs (AMD EPYC), summing to 67 s.", "Our DFT code, HSE06 single point with band energies (16 atoms, 3×3×3 k-mesh, bands at 1 k-point): 1.8 min on 16 vCPUs (AMD EPYC).", "Our DFT code, r²SCAN DFPT Γ-point phonons, permittivity and Born charges with their ground state (16 atoms, 4×4×4 k-mesh, 6×6×6 k-mesh for the density and further k-points of its own for the field's response): 3.1 min on 16 vCPUs (AMD EPYC).", "pydefect, finite-size charge corrections, 6 runs: 2 s each on 4 vCPUs, summing to 12 s.", "Its runs, timed or not, include those on the perfect crystal, and any on an element, but not those behind its hull of competing phases."]}}